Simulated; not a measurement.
{"formula": "Pb2(C2O4)Cl2", "space_group": "C2/m", "property": "dielectric response", "method": {"name": "r²SCAN perturbation theory, at 0 K", "program": "dft", "known_error": "In our tests of r²SCAN on salts of Pb or Bi, without spin–orbit coupling, the static permittivity was typically 17% from the measured one and up to 68% (12 crystals), and no electronic permittivity under 10 was compared with a measurement."}, "notes": ["The indices and the reflectance, at normal incidence, hold well below the gap and above the vibrations, and the polarisability is by Clausius and Mossotti's relation. A single permittivity is a mean over directions, and the single index and the reflectance follow from the mean electronic permittivity. The principal indices are listed lowest first, and the birefringence is their spread.", "Tensors have x along a and y in the plane of a and b, and a Born tensor is that of the atom at its site's listed position, with a row for each direction of the field.", "The listed frequencies are harmonic, at Γ and transverse, with each degenerate set given once. Stability away from Γ wasn't calculated.", "The remaining notes are on the crystal's structure and ground state.", "The gap in r²SCAN is typically 20 to 30% too narrow, by our tests."], "values": {"static_permittivity": 31.6, "electronic_permittivity": 4.23, "ionic_permittivity": 27.3, "refractive_index": 2.06, "principal_refractive_indices": [1.973, 2.06, 2.132], "birefringence": 0.159, "reflectance_below_the_gap": 0.119, "electronic_polarisability_Å3_per_formula_unit": 20.4, "static_permittivity_tensor": [[42.4, 0, 3.8], [0, 31.9, 0], [3.8, 0, 20.5]], "electronic_permittivity_tensor": [[4.02, 0, -0.26], [0, 4.24, 0], [-0.26, 0, 4.42]], "born_charges_e": [{"site": "Pb", "mean": 3.6, "tensor": [[3.64, 0, -0.36], [0, 3.51, 0], [-0.29, 0, 3.63]]}, {"site": "C", "mean": 1.72, "tensor": [[0.85, 0, -0.58], [0, 0.99, 0], [-1.15, 0, 3.31]]}, {"site": "O", "mean": -1.76, "tensor": [[-1.3, -0.09, 0.44], [-0.31, -1.26, -0.21], [0.78, -0.76, -2.73]]}, {"site": "Cl", "mean": -1.79, "tensor": [[-1.89, 0, 0.07], [0, -1.98, 0], [-0.12, 0, -1.49]]}], "infrared_active_frequencies_cm-1": [58, 68, 90, 122, 136, 220, 231, 370, 466, 759, 1330, 1649], "permittivity_that_each_adds": [12.8, 9.01, 3.88, 0.12, 0.85, 0.26, 0.04, 0.03, 0.12, 0.03, 0.02, 0.15], "other_optical_frequencies_cm-1": [34, 35, 102, 114, 122, 157, 206, 231, 232, 486, 582, 860, 897, 1452, 1579], "highest_polar_longitudinal_frequency_cm-1": 1731}, "structure": {"cell": {"a": 5.933, "b": 5.902, "c": 9.474, "beta": 95.64}, "sites": [["Pb", "4i", 0.2332, 0, 0.2758], ["C", "4g", 0, 0.3686, 0], ["O", "8j", 0.057, 0.2708, 0.8914], ["Cl", "4i", 0.2718, 0, 0.6164]], "relaxed_in": "r²SCAN", "starting_structure": "a calculated one from the Materials Project"}, "ground_state": {"method": "r²SCAN", "program": "dft", "energy_above_hull_meV_per_atom": 49, "magnetic_order": "none"}, "notes_on_the_results": {"notes": ["Of the 27.3 that the ions add to the mean permittivity, 12.8 comes from the vibration at 58 cm⁻¹ (kinetic energy 45% Cl, 27% Pb and 21% O), 9.01 from that at 68 cm⁻¹ (67% Cl and 23% Pb) and 3.88 from that at 90 cm⁻¹ (62% Cl, 18% Pb and 15% O). The polar vibrations' mean frequency, weighted by what each adds and taken over inverse squares, is 66 cm⁻¹.", "The lowest optical vibration's kinetic energy is 99% Pb, and the highest one's 70% C and 30% O.", "The structure's symmetry forbids piezoelectricity."]}, "run_times": {"this_property": ["r²SCAN DFPT Γ-point phonons, permittivity and Born charges with their ground state (10 atoms, 64 k-points, further k-points of its own for the field's response): 20 s on 16 vCPUs (AMD EPYC)."]}}